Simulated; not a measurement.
{"formula": "C13H10N2O4", "space_group": "P2_1", "property": "effective masses", "method": {"name": "r²SCAN+rVV10 without spin–orbit coupling or phonons, as the bare bands' conductivity masses, averaged over each edge's carriers at 300 K", "program": "The DFT code and BoltzTraP2 26.3.1"}, "notes": ["A carrier's mass is the harmonic mean over directions.", "The distance to the next band is the least at one k-point, among the states within 0.1 eV of the edge.", "A density-of-states mass gives the effective density of states at 300 K, and can lie under the conductivity mass where a band isn't parabolic.", "Values are capped at 50 mₑ. A heavier mass is only rough, and the interpolation's noise can make it far too light.", "Coordinates of k are in the reciprocal axes of the conventional cell.", "The remaining notes are on the crystal's structure and ground state.", "In a crystal of molecules, the gap in r²SCAN+rVV10 was typically 35 to 45% narrower than by G₀W₀ in our tests."], "structure": {"cell": {"a": 5.946, "b": 5.064, "c": 18.27, "beta": 91.42}, "sites": [["C", "2a", 0.0098, 0, 0.1161], ["C", "2a", 0.0914, 0.6199, 0.8248], ["C", "2a", 0.1038, 0.2991, 0.9207], ["C", "2a", 0.1736, 0.8756, 0.5533], ["C", "2a", 0.1865, 0.0786, 0.6045], ["C", "2a", 0.1707, 0.2294, 0.2665], ["C", "2a", 0.3057, 0.5528, 0.8032], ["C", "2a", 0.3159, 0.2273, 0.8975], ["C", "2a", 0.3487, 0.6945, 0.5496], ["C", "2a", 0.3707, 0.0971, 0.6523], ["C", "2a", 0.42, 0.353, 0.84], ["C", "2a", 0.466, 0.2105, 0.4027], ["C", "2a", 0.4562, 0.4115, 0.3505], ["H", "2a", 0.0281, 0.1991, 0.9662], ["H", "2a", 0.0286, 0.8593, 0.5164], ["H", "2a", 0.0525, 0.2229, 0.6084], ["H", "2a", 0.1741, 0.0638, 0.0991], ["H", "2a", 0.2377, 0.6197, 0.2804], ["H", "2a", 0.3314, 0.0678, 0.4058], ["H", "2a", 0.3778, 0.6538, 0.7571], ["H", "2a", 0.3439, 0.538, 0.5091], ["H", "2a", 0.3803, 0.2536, 0.6925], ["H", "2a", 0.4137, 0.7925, 0.1757], ["O", "2a", 0.0218, 0.3175, 0.214], ["O", "2a", 0.2004, 0.9962, 0.2802], ["O", "2a", 0.3385, 0.8926, 0.9827], ["O", "2a", 0.3789, 0.4501, 0.0879], ["N", "2a", 0.2767, 0.4354, 0.2989], ["N", "2a", 0.4336, 0.009, 0.9335]], "relaxed_in": "r²SCAN+rVV10", "starting_structure": "a measured one from the Crystallography Open Database"}, "values": {"electron_mass_mₑ": 4.0, "electron_masses_by_direction_mₑ": {"along b": 1.8, "along a": 5.0, "along c": "over 50"}, "electron_density_of_states_mass_mₑ": 5.6, "effective_density_of_conduction_states_at_300_K_per_cm3": 3.3e+20, "conduction_bottom_at": "zone-boundary point k = (0.5, 0.5, 0)", "distance_to_the_next_conduction_band_eV": 0.0, "hole_mass_mₑ": 6.0, "hole_masses_by_direction_mₑ": {"along b": 3.1, "along a": 5.7, "along c": "over 50"}, "hole_density_of_states_mass_mₑ": 4.4, "effective_density_of_valence_states_at_300_K_per_cm3": 2.3e+20, "valence_top_at": "Γ", "distance_to_the_next_valence_band_eV": 0.04}, "ground_state": {"method": "r²SCAN+rVV10", "program": "dft", "energy_above_hull_meV_per_atom": 331, "magnetic_order": "none"}, "notes_on_the_results": {"notes": ["Electrons, whose edge lies at the zone-boundary point k = (0.5, 0.5, 0): 1.82 mₑ along b, 4.96 along a and over 100000 along c, with a harmonic mean of 4.00. Their density-of-states mass, with all bands and valleys, is 5.59 mₑ. Two bands meet at the edge, to within 5 meV.", "Holes, whose edge lies at Γ: 3.06 mₑ along b, 5.69 along a and 19000 along c, with a harmonic mean of 5.97. Their density-of-states mass, with all bands and valleys, is 4.36 mₑ. At the edge's own wavevector, the next band lies 0.11 eV lower. Among the states within 0.1 eV of the edge, that vertical distance falls to about 0.04 eV."], "on_the_method": {"known_error": "We have no test on crystals of molecules or on bands as narrow as its electrons' and holes', whose masses depend strongly on the functional, and whose real carriers often hop as small polarons."}}, "run_times": {"this_property": ["r²SCAN+rVV10 single point with band energies, 4 runs (58 atoms, 18 k-points): from 23 s (bands at 33 k-points) to 3.6 min (bands at 320 k-points) on 16 vCPUs (Intel Xeon), summing to 9.5 min.", "BoltzTraP2, band interpolation and Boltzmann transport (58 atoms, 6 bands, 169 irreducible k-points): 4 s on 4 vCPUs (AMD EPYC).", "Together these used 2.5 vCPU-hours."]}}